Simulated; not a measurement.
{"formula": "AlF3", "space_group": "R-3c", "property": "phonon-limited carrier mobility", "of": {"carriers": "holes"}, "method": {"name": "Iterated Boltzmann equation with all phonons and electron–phonon matrix elements in PBEsol at the structure given, dipoles and quadrupoles included, on bands that our own script fitted to HSE06's, with spin–orbit coupling in the bands but not in the permittivities", "program": "ABINIT 10.8.3, and our DFT code for HSE06's bands"}, "notes": ["The conductivity mass is the harmonic mean over three axes.", "Values without an axis are means over directions.", "The acoustic phonons' share is that of the resistivity's mean over directions, on the coarser mesh of wavevectors.", "The remaining notes are on the crystal's structure and ground state.", "The gap of a halide in r²SCAN is typically 25 to 35% too narrow, by our tests."], "caution": "Some of these results are doubtful; see the notes after them.", "structure": {"cell": {"a": 4.883, "c": 12.482}, "sites": [["Al", "6b", 0, 0, 0], ["F", "18e", 0.4134, 0, 0.25]], "relaxed_in": "r²SCAN", "starting_structure": "a measured one from the Crystallography Open Database"}, "values": {"drift_mobility_300K_cm2_per_V_s": 1.4, "drift_mobility_by_axis_300K_cm2_per_V_s": {"a": 1.1, "c": 2.0}, "weighted_mobility_300K_cm2_per_V_s": 31, "diffusion_coefficient_300K_cm2_per_s": 0.036, "momentum_relaxation_time_300K_fs": 4.4, "acoustic_branches_share_of_resistance_to_nearest_5_percent": 20, "conductivity_mass_300K_in_electron_masses": 5.6, "conductivity_mass_by_axis_300K_in_electron_masses": {"a": 7.0, "c": 4.0}, "density_of_states_mass_of_all_valleys_300K_in_electron_masses": 8.0, "effective_density_of_states_300K_1e19_per_cm3": 56, "modelled_seebeck_coefficient_at_1e18_per_cm3_300K_microvolt_per_K": 730, "modelled_highest_power_factor_300K_microwatt_per_cm_K2": 4.8, "electronic_permittivity": 1.9, "static_permittivity": 4.7, "highest_phonon_energy_meV": 101}, "ground_state": {"method": "r²SCAN", "program": "our DFT code", "energy_above_hull_meV_per_atom": 0, "magnetic_order": "none"}, "notes_on_the_results": {"notes": ["At their thermal speed the carriers would travel less than 0.5 nm between collisions, so transport in bands, which the calculation assumes, doesn't hold.", "Of the holes, 85% lie in one valley at Γ and 15% in three valleys at the zone-boundary point k = (0, 0.5, 1) in the cell's reciprocal vectors (76 meV further from the gap). HSE06 can misplace one valley against another by 0.1 eV, which could change the mobility severalfold. The band nearest the gap holds 84% of the holes, and the next bands hold the rest.", "The permittivities are PBEsol's, with its gap widened by 2.50 eV, as much as HSE06 widens it between PBEsol's edges. 1/ε∞ − 1/ε₀, together with the polar phonons' energy, sets how strongly those of long wavelength scatter. At shorter wavelengths the scattering keeps more of PBEsol's own screening.", "The Seebeck coefficient and the power factor are from a model with these carriers alone, in which the conductivity is a power of the energy, fitted to the Boltzmann equation's solution. The power factor is the highest within the doping that the model covers, at about 10²¹ per cm³. The model leaves out scattering by dopants, screening by their carriers, and phonon drag. In our tests on 19 samples of seven crystals, within the doping that it covers, it gave 0.3 to 1.4 times the measured Seebeck coefficients, and typically 0.8 times. It gave 1.2 to 6 times four measured power factors. Whether a crystal with so wide a gap can be doped that far isn't calculated. With a third as many wavevectors the power factor is 16% higher.", "With PBEsol's own bands (conductivity mass 5.8 mₑ) and electronic permittivity (2.0), the mobility would be about the same. With a third as many wavevectors for the carriers, the mobility is 12% higher, so a finer mesh would probably lower it further. That is for the mean. The coarser mesh gives 1.2 in the basal plane and 2.2 along c.", "The Fröhlich coupling constant is roughly 9, by the highest phonon alone, so the holes may be trapped as polarons and hop. Their mobility would then be far lower than this.", "The power factor's model takes all the valleys as one band. Where some lie a little further from the gap, as here, that can leave it too low, by as much as half."], "on_the_method": {"known_error": "It leaves out defects, dopants, polarons and two-phonon scattering, and our tests, in which ten mobilities came out 0.7 to 3.2 times those measured, had no carriers as slow as these."}}, "run_times": {"this_property": ["ABINIT, PBEsol search for band valleys with its ground state (8 atoms, bands with spin–orbit coupling): 12 min on 32 vCPUs (Intel Xeon).", "ABINIT, PBEsol DFPT electron–phonon coupling with its ground state and iterative Boltzmann mobilities (8 atoms, 4×4×4 q-mesh, k-meshes up to 12×12×12 near the band edge, bands with spin–orbit coupling): 1.9 h on 60 vCPUs (AMD EPYC)."]}}